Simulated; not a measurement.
{"formula": "LaPdBi", "space_group": "F-43m", "property": "point defect", "of": {"defect": "Te on Bi's site"}, "method": {"name": "r²SCAN+rVV10 supercell at one k-point, searched from several starting structures in PBEsol, corrected for its size, and set against HSE06's band edges", "program": "VASP 6.6.1, with our DFT code for the band edges and the permittivity, and pydefect 0.10.1 for the correction"}, "notes": ["Charges from +1 to −1 were calculated, in a supercell of 48 atoms whose images lie 11.9 Å apart. There, at one mean-value k-point, away from Γ, VASP relaxed ten defect structures with PBEsol, and then, with r²SCAN+rVV10, the best at each charge that the defect held. A relaxation stops, often at its first step in the second functional, once it is predicted to gain under 4 meV more in the first or 8 meV in the second, and that gain is counted. One that runs out of steps may have up to 50 meV left. The size correction (after Kumagai and Oba) uses a static permittivity of 21.", "Only the nearest neighbours are listed, so longer bonds may be left out.", "The remaining notes are on the crystal's structure and ground state.", "The ground state's two gaps alone don't show whether spin–orbit coupling has inverted the bands.", "Without spin–orbit coupling, the gap in r²SCAN+rVV10 of a compound of Pb, Bi or Po can be far wider than the real one, as it is in PbTe and Bi₂Te₃.", "With spin–orbit coupling a gap in r²SCAN+rVV10 is usually too narrow, unless the bands are inverted, so it needn't be nearer the real one than the gap without."], "structure": {"cell": {"a": 6.888}, "sites": [["La", "4a", 0, 0, 0], ["Pd", "4c", 0.25, 0.25, 0.25], ["Bi", "4b", 0.5, 0.5, 0.5]], "relaxed_in": "r²SCAN+rVV10", "starting_structure": "a calculated one from the Materials Project"}, "values": {"host_band_gap_eV": 0.48, "stable_charges": [1, 0], "transition_levels": [{"charges": "+1/0", "above_valence_band_eV": 0.46, "below_conduction_band_eV": 0.01, "kind": "shallow donor"}], "formation_energy_with_fermi_level_at_valence_band_top_eV": {"+1": 0.12, "0": 0.59}, "formation_energy_with_fermi_level_in_mid_gap_eV": 0.36, "growth_for_these_energies": {"favours_the_defect": "most", "chemical_potentials_from_elements_at_0_K_eV": {"Te": -1.38, "Bi": -0.43}, "in_equilibrium_with": ["solid LaPd₃ from the Materials Project", "solid La₂Te₃ (structure by analogy)"]}}, "ground_state": {"method": "r²SCAN+rVV10", "program": "our DFT code", "energy_above_hull_meV_per_atom": 0, "magnetic_order": "none"}, "notes_on_the_results": {"notes": ["Aligned by the mean electrostatic potential, HSE06's valence-band top lies 0.10 eV below r²SCAN+rVV10's, and its conduction-band bottom 0.02 eV above r²SCAN+rVV10's, whose gap is 0.36 eV with the supercell's settings. These values leave out spin–orbit coupling, which narrows the ground state's gap by 0.19 eV. Unless it is said below, a deep level stays put while those edges move, so its depth changes by that edge's shift.", "The level (+1/0) is shallow: no deeper state of its electron was found by a search that began in PBEsol, and a hydrogen-like model with a calculated band mass of 0.43 free-electron masses binds it by roughly 0.013 eV.", "At a charge of +1, it has 4 Pd at 2.99 Å and 6 La at 3.45 Å, where Bi had 4 Pd at 2.98 Å and 6 La at 3.44 Å.", "Much of the conduction-band bottom lies on La, whose 4f levels r²SCAN+rVV10 misplaces, so the defect's levels are less sure than usual. This method can miss carriers that trap themselves on low-spin Co in its oxides, so it may miss one on Pd here, and a shallow level may in truth be deep. At a charge of −1 the extra electrons spread widely from each of the search's usual starting structures that settled in PBEsol, whose conduction band lies too low. So four distorted starting structures were relaxed again at a k-point where that band lies 0.49 eV higher. None gave a settled structure with those electrons localised in the gap. A DX centre isn't ruled out."], "on_the_method": {"known_error": "Twenty donors' levels were 0.15 eV from measured ones on average, but the seven deeper than 0.1 eV were 0.4 off and the worst 1.4; formation energies were 0.5 eV off for Schottky and Frenkel pairs, nearly all in halides, and a like calculation of neutral oxygen vacancies was 0.8 eV off."}}, "run_times": {"this_property": ["Our DFT code, r²SCAN single point, 2 runs (3 atoms): 5 s (5×5×5 k-mesh) and 5 s (8×8×8 k-mesh) on 4 vCPUs (AMD EPYC).", "Our DFT code, r²SCAN single point with band energies, 2 runs (3 atoms, 7×7×7 k-mesh): 4 s (bands at 8 k-points) and 7 s (bands at 69 k-points) on 4 vCPUs (AMD EPYC).", "Our DFT code, HSE06 single point with band energies (3 atoms, 6×6×6 k-mesh, bands at 1 k-point): 10 s on 16 vCPUs (AMD EPYC).", "Our DFT code, r²SCAN single point with band energies (3 atoms, 6×6×6 k-mesh, bands at 4 k-points): 3 s on 4 vCPUs (Intel Xeon).", "Our DFT code, r²SCAN DFPT Γ-point phonons, permittivity and Born charges with their ground state (3 atoms, 8×8×8 k-mesh, 12×12×12 k-mesh for the density and further k-points of its own for the field's response): 52 s on 4 vCPUs (Intel Xeon).", "pydefect, finite-size charge corrections, 9 runs: 2 to 3 s each on 4 vCPUs (AMD EPYC), summing to 22 s.", "Its runs, timed or not, include those on the perfect crystal, and any on an element, but not those behind its hull of competing phases."]}}